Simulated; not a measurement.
{"formula": "SrRh6Sn6", "space_group": "Immm", "property": "optical response and colour of a metal", "method": {"name": "r²SCAN", "program": "dft", "known_error": "In our tests on 21 metals, its reflectance near 633 nm missed the measured one by 4 percentage points in the median, but by 19 to 28 in copper, TiN and AuAl₂, and in an earlier test by 38 in VN."}, "notes": ["The spectrum is that of independent particles, without local fields or spin–orbit coupling. The free electrons' damping isn't calculated, but taken as 0.1 eV. The transitions between bands are smeared by 0.1 eV, and their lifetimes, which would smooth peaks and dips, are left out.", "A reflectance is a flat surface's at normal incidence, and the colour is that of its mirror reflection in daylight. They and ε are means over polarisations. The film is free-standing and has that mean ε, and the sunlight is AM1.5G. The sphere is far smaller than the wavelength, and a value for a range is a mean over photon energy. The dip is the lowest clear local minimum from 390 to 750 nm, and its place is only rough.", "The lowest plasmon is taken as the first energy at which ε₁ rises through zero with an ε₂ under 2, or under 5 if that zero is sharp. The strongest peak of energy loss can lie far higher. Over 8 eV ε₁ often grazes zero, so the plasmon can be many eV wide, and another zero could have counted. Its energy hasn't been tested against measurement."], "caution": "Some of these results are doubtful; see the notes after them.", "structure": {"cell": {"a": 5.671, "b": 8.726, "c": 9.806}, "sites": [["Sr", "2a", 0, 0, 0], ["Rh", "4h", 0, 0.2482, 0.5], ["Rh", "8k", 0.25, 0.25, 0.25], ["Sn", "4g", 0, 0.3398, 0], ["Sn", "4i", 0, 0, 0.3366], ["Sn", "4j", 0.5, 0, 0.1705]], "relaxed_in": "r²SCAN", "starting_structure": "a calculated one from the Alexandria database"}, "values": {"unscreened_plasma_energy_of_free_electrons_eV": 4.07, "least_unscreened_plasma_energy_over_polarisations_eV": 1.83, "polarisation_of_plasmon_and_onset": "along b", "lowest_plasmon_eV": 15.17, "interband_onset_eV": null, "reflectance_percent": {"450 nm": 46, "550 nm": 47, "633 nm": 54, "650 nm": 55}, "permittivity_at_633_nm": {"ε1": 1.7, "ε2": 17}, "dip_in_reflectance": {"wavelength_nm": 410, "reflectance_percent": 44}, "interband_ε2": {"0.5 eV": 35, "0.75 eV": 20, "1 eV": 17, "1.25 eV": 20, "1.5 eV": 23, "2 eV": 16, "3 eV": 13, "5 eV": 10}, "colour_CIELAB": {"L*": 75, "a*": 3, "b*": 3, "C*": 4}, "sunlight_absorbed_by_an_opaque_piece_percent": 43, "daylight_through_a_10_nm_film_percent": 28, "width_of_hyperbolic_range_eV": 0.65, "absorption_of_a_small_sphere_in_water_um2_per_um3": {"400 to 700 nm": 16, "700 to 1350 nm": 3.5}, "mean_interband_ε2_from_800_to_2500_nm": 21}, "ground_state": {"method": "r²SCAN", "program": "dft", "energy_above_hull_meV_per_atom": 38, "magnetic_order": "none"}, "notes_on_the_results": {"notes": ["The free electrons' plasma energy is 4.07 eV (2.0 along a, 6.5 along b and 1.8 along c). The plasmon is given for light polarised along b, where the crystal conducts best. That polarisation's ε₁ first rises through zero at 2.84 eV, but with an ε₂ of 10 that is too damped to count as a plasmon. The lowest zero that is sharp, or has little loss, is the plasmon at 15.17 eV.", "Up to 8 eV, the mean ε₂ of the transitions between bands has a local peak of 23 at 1.4 eV. For light polarised along b, the ε₂ of the transitions between bands is already over 1 at 0.3 eV, the lowest energy that is looked at, so no onset is given. A clear window, in which it stays under 1 just above the plasmon, is looked for only where the plasmon lies under 5 eV.", "At 633 nm, by axis, ε is 3.4 + 23i along a, −6.0 + 8.2i along b and 7.7 + 19i along c. Depending on the polarisation, it reflects 54% along a, 59% along b and 49% along c, a contrast of 10 points.", "The absorption of a small sphere of it in water has no strong, clear peak between 0.5 and 5 eV, but rises to 46 μm² per μm³ by 5 eV. The sphere's plasmon needs ε₁ near −3.5 and a small ε₂.", "From 0.60 eV to 1.25 eV the crystal is hyperbolic: ε₁ is negative for one polarisation and positive for another, and in both larger in size than ε₂. The loss matters least at 0.88 eV, where ε is 23 + 16i along a, −80 + 29i along b and 24 + 16i along c. Its lower end is set by the positive ε₁, and just beyond it ε is 17 + 17i along c. Its upper end is set by the positive ε₁, and just beyond it ε is 25 + 25i along c.", "Its free electrons move almost only along one direction. Such a metal often opens a gap by a Peierls distortion, which needs a larger cell or less symmetry than the relaxation allows."]}, "run_times": {"this_property": ["r²SCAN single point with independent-particle optics (13 atoms, 288 k-points, 144-point k-mesh for the optics, 205 bands, k·p interpolation between the k-points): 3.9 min on 4 vCPUs (Intel Xeon)."]}}